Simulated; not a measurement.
{"formula": "Fe5ZnGa2", "space_group": "I4/mmm", "property": "electric field gradients and quadrupole couplings", "method": {"name": "r²SCAN", "program": "dft", "known_error": "In our tests on 74 crystals, none a known magnet or with a U, 83 quadrupole couplings lay typically 10% from the measured ones, but small ones can be far off, and in four salts with nearly degenerate d orbitals Fe's Mössbauer splittings were mostly 1.6 to 3 times too large."}, "notes": ["The gradients are for atoms at rest. Vzz is the tensor's principal value of largest size. A coupling is the size of eQVzz/h, for the isotope's tabulated quadrupole moment Q (Stone, IAEA, INDC(NDS)-0833, 2021). A site's number counts its element's sites in the structure's order.", "The gradients are those of the magnetic state, whose order, uneven filling of the orbitals or slight distortion can give a site a gradient or an asymmetry that the structure's symmetry forbids. Where it makes a site's atoms differ, the largest is given. An NQR line leaves out the hyperfine field of that order, which would split it.", "The remaining notes are on the crystal's structure and ground state.", "r²SCAN puts the magnetic metals Cr, Fe and Co too low in energy beside many of their compounds, so one that has been made can seem unstable, most of all where that element is among its competing phases.", "r²SCAN can give a metal moments that are too large, or that the real one lacks, and can choose the wrong order."], "caution": "Some of these results are doubtful; see the notes after them.", "values": {"sites": {"Fe1": {"Vzz_1e21_V_per_m2": -4.68, "asymmetry": 0.0}, "Fe2": {"Vzz_1e21_V_per_m2": -5.44, "asymmetry": 0.77}, "Zn": {"Vzz_1e21_V_per_m2": -5.14, "asymmetry": 0.0, "isotope": "67Zn", "quadrupole_coupling_size_MHz": 15.2, "highest_NQR_line_MHz": 4.55}, "Ga": {"Vzz_1e21_V_per_m2": 4.7, "asymmetry": 0.01, "Vzz_axis": "at right angles to c (towards a neighbouring Zn)", "isotope": "69Ga", "quadrupole_coupling_size_MHz": 19.4, "highest_NQR_line_MHz": 9.72}}}, "structure": {"cell": {"a": 5.158, "c": 7.492}, "sites": [["Fe", "2a", 0, 0, 0], ["Fe", "8f", 0.25, 0.25, 0.25], ["Zn", "2b", 0, 0, 0.5], ["Ga", "4c", 0, 0.5, 0]], "relaxed_in": "r²SCAN", "starting_structure": "a calculated one from the Alexandria database"}, "ground_state": {"method": "r²SCAN", "program": "dft", "energy_above_hull_meV_per_atom": 23, "magnetic_order": "ferromagnetic"}, "notes_on_the_results": {"notes": ["Among the atoms of Ga, Vzz lies along 2 different directions.", "By Löwdin's projections, Ga's p orbital along the axis of Vzz holds 0.98 electrons, and the two across it 1.00 each on average. These counts move charge from anions to cations, so they compare only between sites with like neighbours, and to about 0.03 electron. In our tests an imbalance of under 0.2 electron followed the gradient poorly.", "At Fe1, Fe2 and Zn, a coarser mesh of k-points may change the gradient by up to a quarter, or by 0.04 × 10²¹ V/m² where it is small."]}, "run_times": {"this_property": ["r²SCAN single point with electric field gradients, 2 runs (8 atoms, spin-polarised): 40 s (2,025 k-points) and 60 s (16×16×16 k-mesh) on 16 vCPUs (AMD EPYC).", "r²SCAN single point (8 atoms, 10×10×10 k-mesh, spin-polarised): 78 s on 4 vCPUs (AMD EPYC).", "Together these used 32 vCPU-minutes."]}}